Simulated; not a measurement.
{"formula": "CsLiHgBr4", "space_group": "P2_1/m", "property": "spin–orbit splittings at the band edges", "method": {"name": "r²SCAN with spin–orbit coupling", "program": "dft", "known_error": "In our tests on 11 semiconductors with no atom heavier than tellurium, r²SCAN's split-off energies were typically 5% under the measured ones (in Carrier and Wei, arXiv:cond-mat/0403409), while its gaps are usually too narrow, and its spin splittings have had only one test against measurement (Sakano et al., arXiv:1205.3005)."}, "notes": ["The bands, and so the gap, were made self-consistent with spin–orbit coupling, with no atom moved.", "The crystal has an inversion, which with time reversal keeps every level twofold, so no band's spins are split.", "The remaining notes are on the crystal's structure and ground state.", "The gap of a halide in r²SCAN+rVV10 is typically 25 to 35% too narrow, by our tests."], "structure": {"cell": {"a": 6.493, "b": 7.488, "c": 9.525, "beta": 104.73}, "sites": [["Cs", "2e", 0.2415, 0.25, 0.0729], ["Li", "2e", 0.3432, 0.25, 0.6878], ["Hg", "2e", 0.8254, 0.25, 0.6168], ["Br", "2e", 0.4503, 0.25, 0.4537], ["Br", "2e", 0.673, 0.25, 0.8866], ["Br", "4f", 0.1043, -0.0074, 0.7132]], "relaxed_in": "r²SCAN+rVV10", "starting_structure": "a calculated one from the Alexandria database"}, "values": {"r²SCAN_gap_without_the_coupling_eV": 2.63, "r²SCAN_gap_with_the_coupling_eV": 2.57, "valence_top_at": "Γ", "conduction_bottom_at": "Γ", "valence_spin_splitting_meV": 0, "valence_spin_splitting_coefficient_α_eV_Å": 0, "conduction_spin_splitting_meV": 0, "conduction_spin_splitting_coefficient_α_eV_Å": 0}, "ground_state": {"method": "r²SCAN+rVV10", "program": "dft", "energy_above_hull_meV_per_atom": 30, "magnetic_order": "none"}, "notes_on_the_results": {"notes": ["Without the coupling, neither edge is a threefold level that lies clear of the other bands, so no split-off energy is given."]}, "run_times": {"this_property": ["r²SCAN single point (14 atoms, 24 k-points): 8 s on 4 vCPUs (Intel Xeon).", "r²SCAN single point (14 atoms, 90 k-points): 10 s on 16 vCPUs (Intel Xeon).", "r²SCAN single point with band energies (14 atoms, 24 k-points, bands at 80 k-points): 15 s on 16 vCPUs (Intel Xeon).", "r²SCAN single point with band energies (14 atoms, 24 k-points, bands at 5 k-points): 10 s on 4 vCPUs (Intel Xeon).", "r²SCAN+SOC single point with band energies (14 atoms, 24 k-points, with a search for the band edges over many further k-points): 18 s on 16 vCPUs (Intel Xeon).", "Together these used 13 vCPU-minutes."]}}